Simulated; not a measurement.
{"formula": "AgGaP2Se6", "space_group": "P-31c", "property": "orbital make-up of the electronic states", "method": {"name": "r²SCAN+rVV10, with Löwdin's projections of the states", "program": "our DFT code", "known_error": "In our tests on 61 crystals, our DFT code and VASP agreed within 0.05 eV on a centre and 1 point on a share nine times in ten, but another choice of orbitals often changes a share by 10 to 60% of itself, and typically moves a centre by 0.1 eV, or by 0.3 for an early metal's d and 0.7 for a metal's p."}, "notes": ["Our DFT code projects the states on free atoms' orbitals, made orthogonal by Löwdin's method, and our own script averages over energy, so counts and shares are approximate.", "A shell's centre is the mean energy of the middle 80% of its filled states, over all its element's atoms, and its marks are the means around their 10% and 90% points. Its count includes its share of the bonds, so a formally empty shell has one too.", "The shares of the highest filled and the lowest empty state are means over any states that are degenerate with them. Those within 0.3 eV can differ, since a flatter band nearby can outweigh that state.", "The rest of the states lies in shells that aren't named, such as most elements' outer s, or in no orbital, as between the atoms. Most metals' empty p shells aren't projected on, so their neighbours' counts and shares take in part of that weight.", "These states are calculated without spin–orbit coupling, which would split Se 4p.", "The remaining notes are on the crystal's structure and ground state.", "A real form can lie above another if it is made at high pressure or temperature. DFT can also misrank two forms, as r²SCAN puts rutile above anatase, and hcp Co above bcc.", "r²SCAN+rVV10 puts Cu's and Ag's filled d levels too high, so such a compound's gap is typically 0.6 to 1.1 eV too narrow, and can close."], "caution": "The crystal's structure or ground state is in some doubt; see the notes after the results.", "structure": {"cell": {"a": 6.372, "c": 13.404}, "sites": [["Ag", "2c", "1/3", "2/3", 0.25], ["Ga", "2a", 0, 0, 0.25], ["P", "4f", "1/3", "2/3", 0.6665], ["Se", "12i", 0.0171, 0.32, 0.6222]], "relaxed_in": "r²SCAN+rVV10", "starting_structure": "a measured one from the Crystallography Open Database"}, "values": {"filled_shells": {"Ag 4d": {"electrons_per_atom": 9.9, "centre_eV": -3.15, "lower_mark_eV": -3.9, "upper_mark_eV": -1.4}, "Ga 4s": {"electrons_per_atom": 1.1, "centre_eV": -7.09, "lower_mark_eV": -13.2, "upper_mark_eV": -3.8}, "Ga 4p": {"electrons_per_atom": 1.8, "centre_eV": null, "lower_mark_eV": null, "upper_mark_eV": -2.1}, "P 3p": {"electrons_per_atom": 3.1, "centre_eV": null, "lower_mark_eV": null, "upper_mark_eV": -2.7}, "Se 4p": {"electrons_per_atom": 4.4, "centre_eV": -2.92, "lower_mark_eV": -6.5, "upper_mark_eV": -0.7}}, "shares_within_0.3_eV_of_the_valence_band_top_percent": {"Se 4p": 76, "Ag 4d": 18, "P 3p": 2, "the rest": 4}, "shares_within_0.3_eV_of_the_conduction_band_bottom_percent": {"Se 4p": 44, "Ga 4s": 30, "P 3p": 2, "Ag 4d": 1, "the rest": 23}, "shares_of_the_highest_filled_state_percent": {"Se 4p": 77, "Ag 4d": 18, "P 3p": 2, "the rest": 2}, "shares_of_the_lowest_empty_state_percent": {"Se 4p": 39, "Ga 4s": 30, "P 3p": 3, "Ag 4d": 1, "the rest": 27}}, "ground_state": {"method": "r²SCAN+rVV10", "program": "our DFT code", "energy_above_hull_meV_per_atom": 6, "magnetic_order": "none"}, "notes_on_the_results": {"notes": ["Part of Ga 4p lies far down, among the s bands, which pull its lower mark down to −14.3 eV, and can pull its centre too, which comes out at −6.36 eV, so neither is given as a value.", "Part of P 3p lies far down, among the s bands, which pull its lower mark down to −13.6 eV, and can pull its centre too, which comes out at −6.70 eV, so neither is given as a value.", "Energies are from the valence-band top, and states are counted down to −12 eV, or −17 for Ga 4s, Ga 4p, P 3p and Se 4p. A shell may have gaps between its marks, so its centre is a mean and needn't be a level. Weight in a distant band can pull a mark far out, and the centre too.", "The remaining notes are on the crystal's structure and ground state.", "The crystal lies 6 meV per atom above another structure of this formula, a measured one (COD 1509346) in space group Pbca."]}, "run_times": {"this_property": ["Our DFT code, r²SCAN+rVV10 single point with density of states (20 atoms, 108 k-points, 500-point k-mesh for the density of states): 38 s on 16 vCPUs (AMD EPYC)."]}}